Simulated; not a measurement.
{"series": "Permittivity and gap: perovskite SrMO₃ with 1 M vacancy and 2 O vacancies in 8 formula units, in the lowest arrangement found, stress-free", "what_changes": "M", "about": "These values are gathered from the members' own records, and the series may have further members that aren't given here. A pair of members is compared in the methods that have both. The methods disagree on it if two put it in opposite orders, each by more than any stated margin, and it's otherwise too close to tell if one is within that margin. Signs are counted likewise. A percentage is null where the mean size is within the margin. Agreement between methods doesn't show that they're right.", "quantities": [{"quantity": "1000 over the mean static permittivity", "methods_and_checks": [{"for": ["Hf", "Zr"], "about": "DFT in VASP at 0 K, in small ordered cells, from structures that the learned potential PET-MAD proposed. Each functional has its own relaxations. A ferroelectric cell's permittivity is that of one frozen domain. So a dopant or strain that makes it more polar can lower it here, and yet raise it at room temperature, by bringing the Curie point nearer. No such permittivity has a check against measurements. Of the checks against measurements that bear on such cells, r²SCAN+rVV10 passed 2 and missed 1, as the members' records say. It missed the check of changes with doping and alloying. A doped cell is one arrangement in one shape of cell, either of which can decide the sign of a change."}, {"for": ["Ti"], "about": "DFT in VASP at 0 K, in small ordered cells, from structures that the learned potential PET-MAD proposed. Each functional has its own relaxations. A ferroelectric cell's permittivity is that of one frozen domain. So a dopant or strain that makes it more polar can lower it here, and yet raise it at room temperature, by bringing the Curie point nearer. No such permittivity has a check against measurements. Of the checks against measurements that bear on such cells, r²SCAN+rVV10 passed 2 and missed 3, as the members' records say. It missed the check of changes with doping and alloying. A doped cell is one arrangement in one shape of cell, either of which can decide the sign of a change. Undoped SrTiO₃ is slightly ferroelectric here in r²SCAN+rVV10 and PBEsol, but not in the LDA, so a change that undoes this can raise its permittivity. The real crystal isn't polar even when cold, because of its ions' quantum motion, which is left out here."}], "members": [{"member": "Hf", "note": "By formal charges, its ions' shifts give a polarisation in µC/cm² of 16.7 in r²SCAN+rVV10, 18.4 in PBEsol and 18.8 in the LDA.", "r²SCAN+rVV10": 44.6, "PBEsol": 41.3, "LDA": 44.3}, {"member": "Ti", "note": "By formal charges, its ions' shifts give a polarisation in µC/cm² of 12.5 in r²SCAN+rVV10, 13.4 in PBEsol and 12.3 in the LDA. Its own record lists a doubt.", "r²SCAN+rVV10": 12.0, "PBEsol": 9.6, "LDA": 10.4}, {"member": "Zr", "note": "The perovskite cell ends in another form in r²SCAN+rVV10 than in PBEsol and the LDA, so their values are for different structures, in which some distances differ by about 1.4 Å or more, even at one volume. Its own record lists a doubt.", "r²SCAN+rVV10": 37.6, "PBEsol": 45.6, "LDA": 50.7}], "agreement": {"margin": 0.5, "all methods": {"on_each_member's_sign": {"agree": 3, "disagree": 0}, "on_each_pair's_order": {"agree": 2, "disagree": 1}}, "PBEsol against r²SCAN+rVV10": {"on_each_member's_sign": {"agree": 3, "disagree": 0}, "on_each_pair's_order": {"agree": 2, "disagree": 1}, "mean_difference": 0.767, "mean_absolute_difference_as_percent_of_the_mean_size": 14.5, "mean_absolute_difference_in_changes_between_members_as_percent_of_their_mean_size": 34.7}, "LDA against r²SCAN+rVV10": {"on_each_member's_sign": {"agree": 3, "disagree": 0}, "on_each_pair's_order": {"agree": 2, "disagree": 1}, "mean_difference": 3.73, "mean_absolute_difference_as_percent_of_the_mean_size": 15.9, "mean_absolute_difference_in_changes_between_members_as_percent_of_their_mean_size": 45.1}}}, {"quantity": "the permittivity between fields of ±1 MV/cm along the most polarisable axis", "methods_and_checks": [{"for": ["Hf", "Zr"], "about": "DFT in VASP at 0 K, in small ordered cells, from structures that the learned potential PET-MAD proposed. Each functional has its own relaxations. For such cells it has no check against measurements. A doped cell is one arrangement in one shape of cell, either of which can decide the sign of a change."}, {"for": ["Ti"], "about": "DFT in VASP at 0 K, in small ordered cells, from structures that the learned potential PET-MAD proposed. Each functional has its own relaxations. Of the checks against measurements that bear on such cells, r²SCAN+rVV10 passed none and missed 1, as the members' records say. A doped cell is one arrangement in one shape of cell, either of which can decide the sign of a change."}], "members": [{"member": "Hf", "r²SCAN+rVV10": 24.5, "PBEsol": 26.9, "LDA": 24.9}, {"member": "Ti", "note": "Its own record lists a doubt.", "r²SCAN+rVV10": 88.1, "PBEsol": 108.0, "LDA": 85.1}, {"member": "Zr", "note": "The perovskite cell ends in another form in r²SCAN+rVV10 than in PBEsol and the LDA, so their values are for different structures, in which some distances differ by about 1.4 Å or more, even at one volume. Its own record lists a doubt.", "r²SCAN+rVV10": 29.8, "PBEsol": 25.3, "LDA": 22.2}], "agreement": {"margin": 2.6, "all methods": {"on_each_member's_sign": {"agree": 3, "disagree": 0}, "on_each_pair's_order": {"agree": 2, "disagree": 1}}, "PBEsol against r²SCAN+rVV10": {"on_each_member's_sign": {"agree": 3, "disagree": 0}, "on_each_pair's_order": {"agree": 2, "disagree": 0, "too_close_to_tell": 1}, "mean_difference": 5.93, "mean_absolute_difference_as_percent_of_the_mean_size": 18.8, "mean_absolute_difference_in_changes_between_members_as_percent_of_their_mean_size": 38.4}, "LDA against r²SCAN+rVV10": {"on_each_member's_sign": {"agree": 3, "disagree": 0}, "on_each_pair's_order": {"agree": 2, "disagree": 1}, "mean_difference": -3.4, "mean_absolute_difference_as_percent_of_the_mean_size": 7.7, "mean_absolute_difference_in_changes_between_members_as_percent_of_their_mean_size": 12.6}}}, {"quantity": "the gap, in eV", "methods_and_checks": ["DFT in VASP at 0 K, in small ordered cells, from structures that the learned potential PET-MAD proposed. Each functional has its own relaxations, but for the hybrids and any G₀W₀, which are on the r²SCAN+rVV10 structures. Of the checks against measurements that bear on such cells, HSE06 passed 1 and missed none, as the members' records say. A doped cell is one arrangement in one shape of cell, either of which can decide the sign of a change."], "members": [{"member": "Hf", "r²SCAN+rVV10": 3.3, "PBEsol": 3.02, "LDA": 3.0, "HSE06": 4.43, "dielectric-dependent hybrid": 5.08}, {"member": "Ti", "note": "Its own record lists a doubt.", "r²SCAN+rVV10": 2.14, "PBEsol": 1.8, "LDA": 1.69, "HSE06": 3.28, "dielectric-dependent hybrid": 3.45}, {"member": "Zr", "note": "The perovskite cell ends in another form in r²SCAN+rVV10 than in PBEsol and the LDA, so their values are for different structures, in which some distances differ by about 1.4 Å or more, even at one volume. Its own record lists a doubt.", "r²SCAN+rVV10": 3.36, "PBEsol": 3.15, "LDA": 3.11, "HSE06": 4.5, "dielectric-dependent hybrid": 5.08}], "agreement": {"margin": 0.02, "all methods": {"on_each_member's_sign": {"agree": 3, "disagree": 0}, "on_each_pair's_order": {"agree": 2, "disagree": 0, "too_close_to_tell": 1}}, "PBEsol against r²SCAN+rVV10": {"on_each_member's_sign": {"agree": 3, "disagree": 0}, "on_each_pair's_order": {"agree": 3, "disagree": 0}, "mean_difference": -0.277, "mean_absolute_difference_as_percent_of_the_mean_size": 9.4, "mean_absolute_difference_in_changes_between_members_as_percent_of_their_mean_size": 10.7}, "LDA against r²SCAN+rVV10": {"on_each_member's_sign": {"agree": 3, "disagree": 0}, "on_each_pair's_order": {"agree": 3, "disagree": 0}, "mean_difference": -0.333, "mean_absolute_difference_as_percent_of_the_mean_size": 11.4, "mean_absolute_difference_in_changes_between_members_as_percent_of_their_mean_size": 16.4}, "HSE06 against r²SCAN+rVV10": {"on_each_member's_sign": {"agree": 3, "disagree": 0}, "on_each_pair's_order": {"agree": 3, "disagree": 0}, "mean_difference": 1.14, "mean_absolute_difference_as_percent_of_the_mean_size": 38.7, "mean_absolute_difference_in_changes_between_members_as_percent_of_their_mean_size": 0.8}, "dielectric-dependent hybrid against r²SCAN+rVV10": {"on_each_member's_sign": {"agree": 3, "disagree": 0}, "on_each_pair's_order": {"agree": 2, "disagree": 0, "too_close_to_tell": 1}, "mean_difference": 1.6, "mean_absolute_difference_as_percent_of_the_mean_size": 54.7, "mean_absolute_difference_in_changes_between_members_as_percent_of_their_mean_size": 38.5}}}]}